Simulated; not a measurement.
{"formula": "BaAuGe2", "space_group": "Cmcm", "property": "optical response and colour of a metal", "method": {"name": "r²SCAN", "program": "dft", "known_error": "In our tests on 21 metals, its reflectance near 633 nm missed the measured one by 4 percentage points in the median, but by 19 to 28 in copper, TiN and AuAl₂, and in an earlier test by 38 in VN."}, "notes": ["The spectrum is that of independent particles, without local fields or spin–orbit coupling. The free electrons' damping isn't calculated, but taken as 0.1 eV. The transitions between bands are smeared by 0.1 eV, and their lifetimes, which would smooth peaks and dips, are left out.", "A reflectance is a flat surface's at normal incidence, and the colour is that of its mirror reflection in daylight. They and ε are means over polarisations. The film is free-standing and has that mean ε, and the sunlight is AM1.5G. The sphere is far smaller than the wavelength, and a value for a range is a mean over photon energy.", "r²SCAN puts the filled d bands of Au too high, so any transitions from them begin too low, in a true metal by some tenths of an eV.", "The lowest plasmon is taken as the first energy at which ε₁ rises through zero with an ε₂ under 2, or under 5 if that zero is sharp. The strongest peak of energy loss can lie far higher. Over 8 eV ε₁ often grazes zero, so the plasmon can be many eV wide, and another zero could have counted. Its energy hasn't been tested against measurement."], "caution": "The crystal's structure or ground state is in some doubt; see the notes after the results.", "values": {"unscreened_plasma_energy_of_free_electrons_eV": 4.0, "least_unscreened_plasma_energy_over_polarisations_eV": 2.18, "polarisation_of_plasmon_and_onset": "along c", "lowest_plasmon_eV": 11.75, "interband_onset_eV": null, "reflectance_percent": {"450 nm": 44, "550 nm": 44, "633 nm": 47, "650 nm": 48}, "permittivity_at_633_nm": {"ε1": 0.36, "ε2": 13}, "interband_ε2": {"0.5 eV": 43, "0.75 eV": 43, "1 eV": 25, "1.25 eV": 16, "1.5 eV": 16, "2 eV": 13, "3 eV": 11, "5 eV": 6.1}, "colour_CIELAB": {"L*": 73, "a*": 2, "b*": 0, "C*": 2}, "sunlight_absorbed_by_an_opaque_piece_percent": 45, "daylight_through_a_10_nm_film_percent": 34, "width_of_hyperbolic_range_eV": 0.0, "absorption_of_a_small_sphere_in_water_um2_per_um3": {"400 to 700 nm": 19, "700 to 1350 nm": 7.5}, "mean_interband_ε2_from_800_to_2500_nm": 28}, "structure": {"cell": {"a": 4.824, "b": 18.37, "c": 4.47}, "sites": [["Ba", "4c", 0, 0.107, 0.25], ["Au", "4c", 0, 0.3212, 0.25], ["Ge", "4c", 0, 0.4633, 0.25], ["Ge", "4c", 0, 0.7517, 0.25]], "relaxed_in": "r²SCAN", "starting_structure": "a calculated one from the Alexandria database"}, "ground_state": {"method": "r²SCAN", "program": "dft", "energy_above_hull_meV_per_atom": 28, "magnetic_order": "none"}, "notes_on_the_results": {"notes": ["The free electrons' plasma energy is 4.00 eV (4.4 along a, 2.2 along b and 4.9 along c). The plasmon is given for light polarised along c, where the crystal conducts best. That polarisation's ε₁ first rises through zero at 2.22 eV, but with an ε₂ of 12 that is too damped to count as a plasmon. The lowest zero that is sharp, or has little loss, is the plasmon at 11.75 eV.", "For light polarised along c, the ε₂ of the transitions between bands is already over 1 at 0.3 eV, the lowest energy that is looked at, so no onset is given. A clear window, in which it stays under 1 just above the plasmon, is looked for only where the plasmon lies under 5 eV.", "At 633 nm, by axis, ε is −1.5 + 10i along a, 5.2 + 14i along b and −2.6 + 15i along c. Depending on the polarisation, it reflects 46% along a, 42% along b and 53% along c, a contrast of 10 points by the unrounded values.", "The absorption of a small sphere of it in water has no strong, clear peak between 0.5 and 5 eV, but rises to 74 μm² per μm³ by 5 eV. The sphere's plasmon needs ε₁ near −3.5 and a small ε₂.", "From 1.05 eV to 4.44 eV, ε₁ is negative for one polarisation and positive for another, and that is the widest of several such stretches. But to count as hyperbolic it has to be larger in size than ε₂ in both, and no such range is 0.05 eV wide. Within that stretch it comes nearest at 1.36 eV, where ε is −10 + 13i along a, 7.2 + 19i along b and −9.6 + 18i along c.", "The remaining notes are on the crystal's structure and ground state.", "Another structure of this formula, one built by analogy with a form of BaLaSi₂, in space group Cmcm too but with its atoms arranged differently, lies 19 meV per atom below the crystal."]}, "run_times": {"this_property": ["r²SCAN single point with independent-particle optics (8 atoms, 320 k-points, 66 empty bands): 31 min on 4 vCPUs (AMD EPYC)."]}}